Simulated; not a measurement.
{"property": "adsorption energy", "adsorbate": "GaMe2Cl", "adsorbate_name": "chlorodimethylgallium", "adsorbate_formula": "C2H6ClGa", "surface": "bare Cu(111)", "series": ["Adsorption of compounds of Ga on bare Cu(111), changing the ligands", "Adsorption of the compounds MMe2Cl on bare Cu(111), changing the central atom M", "Adsorption of GaMe2Cl on the metals, nitrides and oxides that meet in selective deposition, changing the surface"], "definition": "The energy of the slab with one adsorbate, less those of the relaxed clean slab and the free adsorbate, so that a negative one means binding. It has no zero-point, thermal or spin–orbit term.", "method": "Plane-wave PAW DFT, with a dipole correction and Gaussian smearing of 0.2 eV, extrapolated to none. r²SCAN+rVV10 relaxed the slabs at a cutoff of 570 eV with a shifted 2×2 mesh, and their energies are single points with a shifted 4×4 mesh. rev-vdW-DF2 and vdW-DF2 each relaxed the lowest structure and its references again, with no search of its own (so a looser form may be lower in it) and with the slab scaled to its own lattice, at 510 eV (570 for vdW-DF2). The free adsorbate is in a box, at Γ with 0.01 eV of smearing, relaxed from a conformer that the learned potential OrbMol chose. The DFT code's cutoffs are the middle of a smooth edge, and its single points have its search for lower electronic states. The slab's runs have no spin.", "slab": "The slab was cut from the bulk crystal, with 4 atomic layers. The lowest 2 are held at the bulk's places. Its cell has 64 Cu, and one adsorbate on one side, which is 1.14 per nm².", "search": "The learned potential PET-MAD with D3 and another learned potential proposed poses from 240 starts and 48 further moves. DFT took a few steps in 21 trials, and went on to relax 11. The search was for the whole molecule, and didn't look for its reactions, whose products may lie much lower. Starts were put in contact, so a barrier may lie between the gas and a structure here.", "known_errors": "Against 21 measured energies of atoms, CH₃, CO and NO on late transition metals, most at a higher coverage than ours, r²SCAN+rVV10 failed our check. It missed them by 0.55 eV on average (23% of their mean), always binding too strongly, and changes between like cases by 0.14 eV (38%). The other methods' errors in the energies were 20% in rev-vdW-DF2, 8% in vdW-DF2 and 8% in RPBE. For CO and NO alone r²SCAN+rVV10's error was 51%, and it put CO on another site on 4 of 5 metals where it is measured on top. None of those adsorbates had Cl or Ga. Against the RPA on its own structures, on Cu, Ru, Mo and TiN, r²SCAN+rVV10 bound molecules more strongly by 0.42 eV on average (44%, in 38 cases), and atoms and radicals by 0.45 eV (12%, in 17). rev-vdW-DF2 did so by 21% and 13%. In 70 random cases, two searches that were at least as thorough as this one differed by over 0.05 eV in five (by up to 1.2 eV, or about 50%), and in a sixth only one of them found a minimum with the molecule whole. So a lower structure is missed in a few per cent or more. In 25 cases, 1.3 to 2 times the area moved the energy by 0.02 eV on average (1%), and 0.19 at most. On ten metallic faces two more held layers moved CO's and O's energies by 0.06 eV on average (2%), and by 0.13 at most.", "notes": ["The energies count from a single molecule, but its vapour can be largely dimers or larger clusters, from which it would bind less strongly."], "outcome": "No start stayed whole when DFT relaxed it, even one that began with no bond to the surface, so there is no value for the whole adsorbate. The rest is for the lowest product of those starts or of the same at other sites, which needn't be the lowest that there is.", "energy_of_that_product_eV": {"r²SCAN+rVV10": -1.57, "rev-vdW-DF2": -1.18, "vdW-DF2": -0.58}, "agreement": "The 3 functionals agree on the sign. They span 0.99 eV, or 63% of r²SCAN+rVV10's value.", "in_r²SCAN+rVV10": {"geometry": {"about": "A bond here is a distance within 0.4 Å of the sum of two covalent radii, or 0.3 Å with H.", "binding": "It is split into C2H6Ga (bonded to the surface's Cu) and Cl (bonded to the surface's Cu). Within the adsorbate 1 Ga–Cl bond opened.", "bonds_to_the_surface": {"adsorbate Ga (which had bonds to 2 C and 1 Cl) to surface Cu": {"ang": [2.52, 2.53, 2.68], "bond_index_ICOBI": [0.28, 0.27, 0.2]}, "adsorbate Cl (which had bonds to 1 Ga) to surface Cu": {"ang": [2.4, 2.41, 2.42], "bond_index_ICOBI": [0.12, 0.14, 0.14]}}, "height_of_its_lowest_Cl_over_the_outermost_Cu_ang": 1.93, "its_most_changed_bonds_free_and_adsorbed_ang": {"Ga–C": [[1.938, 1.977], [1.938, 1.976]]}, "largest_move_in_the_slab_but_for_H_ang": {"Cu": 0.07}, "shortest_distance_to_its_periodic_images_ang": 5.37}, "rVV10's_term_within_the_whole_eV": -0.52, "bader_charges_e": {"net_on_the_adsorbate's_atoms": -0.35, "at_its_closest_bonds_before_and_after": {"adsorbate Cl (which had bonds to 1 Ga)": [-0.65, -0.57], "adsorbate Ga (which had bonds to 2 C and 1 Cl)": [1.37, 0.96], "surface Cu": [-0.03, -0.05]}}, "dipole_of_the_free_adsorbate_debye": 2.97, "work_function_clean_and_covered_eV": [4.93, 4.64], "d_band_centre_of_the_clean_site_from_the_fermi_level_eV": {"Cu": -2.61}, "structure": {"about": "In Å, from the slab's nearest atom, with z along the outward normal.", "cell_ang": [[10.07, 0.0, 0.0], [-5.035, 8.721, 0.0], [0.0, 0.0, 27.0]], "adsorbate": ["Ga 1.44 0.81 2.10", "C 0.62 2.31 3.10", "H -0.44 2.41 2.83", "H 0.69 2.10 4.17", "H 1.11 3.25 2.88", "C 2.25 -0.68 3.11", "H 3.34 -0.62 3.06", "H 1.94 -1.65 2.72", "H 1.94 -0.60 4.16", "Cl -1.27 -0.74 1.89"], "nearest_atoms_of_the_slab": ["Cu 0.00 0.00 0.00", "Cu -1.30 -2.25 0.01", "Cu -2.59 0.00 0.01", "Cu 2.49 -0.01 -0.04", "Cu 1.24 2.16 -0.03", "Cu 1.25 -2.24 -0.07", "Cu -1.31 2.19 -0.07", "Cu -0.04 4.34 -0.05", "Cu 3.74 -2.21 -0.04", "Cu 3.74 2.15 -0.02", "Cu 2.47 4.32 -0.05", "Cu -3.84 -2.22 -0.06", "Cu 4.98 -0.03 -0.05"]}}, "as_the_other_functionals_relaxed_it": {"rev-vdW-DF2": {"lattice_longer_by_percent": 1.3, "bond_from_its_Ga_to_Cu_ang": 2.58}, "vdW-DF2": {"lattice_longer_by_percent": 5.4, "bond_from_its_Ga_to_Cu_ang": 2.75}}, "orbital_levels_from_the_vacuum_eV": {"about": "An empty level within 1.2 eV of the vacuum is left out.", "r²SCAN+rVV10": {"free_adsorbate": {"highest_filled": -6.82, "lowest_empty": -1.4}}}, "runs_below": "They are those on the slab with its adsorbate, and any that ran out of memory. The references' had like inputs, and are left out with their warnings. The first steps were stopped after six on purpose, which the DFT code can call a failure.", "run_times": ["relaxations with a learned potential, and not DFT (74 atoms): 26 s on one shared H100.", "search for poses with the learned potential PET-MAD-S 1.6.0 and D3 (74 atoms): 1,200 s on 16 vCPUs (AMD EPYC).", "r²SCAN+rVV10 first steps from several poses in the DFT code, 6 runs (74 atoms): 468 to 1,192 s each on 8 vCPUs (AMD EPYC).", "r²SCAN+rVV10 relaxation, 11 runs (74 atoms): 71 to 1,063 s each on 8 vCPUs (AMD EPYC).", "r²SCAN+rVV10 single point, 2 runs (74 atoms): 244 to 490 s each on 16 vCPUs (AMD EPYC).", "rev-vdW-DF2 relaxation (74 atoms): 351 s on 8 vCPUs (AMD EPYC).", "rev-vdW-DF2 single point (74 atoms): 56 s on 16 vCPUs (AMD EPYC).", "vdW-DF2 relaxation (74 atoms): 343 s on 8 vCPUs (AMD EPYC).", "vdW-DF2 single point (74 atoms): 96 s on 16 vCPUs (AMD EPYC)."]}